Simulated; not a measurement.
{"formula": "Zr2Ag3Au2", "space_group": "Cmmm", "property": "relaxed structure and formation energy", "method": {"name": "r²SCAN", "program": "our DFT code", "known_error": "On alloys and other crystals with few anions or none in our tests, it missed measured formation enthalpies by 0.05 eV per atom and volumes by 1.5% on average. Its competing phases and elements may have used any of our builds. Put on one zero, their energies agreed within 0.13 meV per atom in nine of ten, but about one magnetic run in fifty ended in another state."}, "notes": ["A learned potential took the relaxation's first steps, and DFT finished it. No distortion of lower symmetry was looked for, except any that an order of spins or orbitals brings, so the crystal may be unstable against one.", "The values with spin–orbit coupling rest on a further run, with no atom moved. All the others leave it out. In our tests on six compounds, our DFT code and VASP differed by 0.01 eV per atom on average in the coupling's effect on the formation energy.", "The hull is built from a list of measured and predicted phases of these elements, in the same method. Most of those were relaxed by a learned potential and then loosely by DFT, which in a few left the potential's cell as it was.", "In our tests the cohesive energies of 22 transition metals missed by 0.4 eV per atom on average, and a compound carries its elements' errors in proportion.", "The states at the Fermi level are averaged over about 0.1 eV.", "A label such as Ag1 counts that element's sites, in the structure's order.", "The formation energy is relative to ω-Zr (lower in r²SCAN than its usual form), fcc Ag and fcc Au.", "Our list of phases has no other structure of this formula, so none was compared."], "caution": "Some of these results are doubtful; see the notes after them.", "structure": {"cell": {"a": 4.503, "b": 19.918, "c": 2.909}, "sites": [["Zr", "4i", 0, 0.1533, 0], ["Ag", "2a", 0, 0, 0], ["Ag", "4j", 0, 0.4311, 0.5], ["Au", "4j", 0, 0.2901, 0.5]], "relaxed_in": "r²SCAN", "before_relaxation": {"source": "a calculated one from the Alexandria database", "space_group": "Cmmm", "cell": {"a": 4.53, "b": 20.116, "c": 2.942}, "sites": [["Zr", "4i", 0, 0.1532, 0], ["Ag", "2a", 0, 0, 0], ["Ag", "4j", 0, 0.4307, 0.5], ["Au", "4j", 0, 0.29, 0.5]]}}, "values": {"formation_energy_eV_per_atom": -0.246, "energy_above_hull_meV_per_atom": 96, "cohesive_energy_eV_per_atom": 4.08, "band_gap_eV": 0.0, "states_at_fermi_level_per_eV_per_atom": 0.62, "unenhanced_sommerfeld_coefficient_mJ_per_K2_per_mol_of_atoms": 1.46, "density_g_per_cm3": 11.46, "volume_Å3_per_atom": 18.64, "magnetic_order": "none", "list_of_orders": [{"order": "parallel spins", "energy_meV_per_magnetic_atom": -1.7}, {"order": "no moments", "energy_meV_per_magnetic_atom": 0}], "formation_energy_with_spin_orbit_eV_per_atom": -0.267, "band_gap_with_spin_orbit_eV": 0.0, "states_at_fermi_level_with_spin_orbit_per_eV_per_atom": 0.61, "dimensions_of_bonding": 3, "is_polar": false, "nearest_neighbours_Å": {"Ag–Ag": 2.74, "Au–Au": 2.76, "Zr–Au": 2.91}, "neighbours": {"Zr": "6 Au (4 at 2.91 and 2 at 3.09 Å), 2 Zr at 2.91 Å and 5 Ag (1 at 3.05 and 4 at 3.16 Å)", "Ag1": "10 Ag (2 at 2.91 and 8 at 3.01 Å) and 2 Zr at 3.05 Å [cuboctahedron]", "Ag2": "7 Ag (1 at 2.74, 2 at 2.91 and 4 at 3.01 Å), 1 Au at 2.81 Å and 4 Zr at 3.16 Å [cuboctahedron]", "Au": "4 Au (2 at 2.76 and 2 at 2.91 Å), 1 Ag at 2.81 Å and 6 Zr (4 at 2.91 and 2 at 3.09 Å)"}, "lowest_mixture_of_other_formulas": [{"formula": "ZrAu", "space_group": "P4/nmm", "share_of_atoms": 0.571, "formation_energy_eV_per_atom": -0.599, "structure_is_by_analogy": true}, {"formula": "Ag", "share_of_atoms": 0.429}], "energy_above_that_mixture_meV_per_atom": 96}, "notes_on_the_results": {"notes": ["This is the lowest state found from eight collinear starts. The list's distances and energies, per Zr, are from rougher runs with fewer k-points, on the structure relaxed from parallel spins. With the two compared states relaxed and with the full k-points, the lowest of them loses its moments."]}, "run_times": {"relaxation_and_ground_state": ["The learned potential PET-MAD, first guess at the structure, which DFT may not use (7 atoms): 18 s on 4 vCPUs (AMD EPYC).", "Our DFT code, r²SCAN single point, 9 runs: from 9 s (7 atoms, 240 k-points, light settings) to 42 s (14 atoms, 120 k-points, spin-polarised, light settings) on 4 vCPUs (AMD EPYC), summing to 3.3 min.", "Our DFT code, r²SCAN single point, 5 runs (spin-polarised): from 13 s to 25 s (both of those: 14 atoms, 120 k-points, light settings) on 16 vCPUs (AMD EPYC), summing to 83 s.", "Our DFT code, r²SCAN relaxation, 2 runs (7 atoms): 11 s (280 k-points, 7 steps) and 12 s (672 k-points, 5 steps) on 16 vCPUs (AMD EPYC).", "Our DFT code, r²SCAN single point with band energies (7 atoms, 320 k-points, bands at 280 k-points): 10 s on 16 vCPUs (AMD EPYC).", "Our DFT code, r²SCAN single point with density of states (7 atoms, 140 k-points, 1,120-point k-mesh for the density of states): 18 s on 4 vCPUs (AMD EPYC).", "Our DFT code, r²SCAN+SOC single point with density of states (7 atoms, 140 k-points, 1,120-point k-mesh for the density of states): 21 s on 16 vCPUs (AMD EPYC).", "Together these used 52 vCPU-minutes."]}}